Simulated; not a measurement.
{"material": "amorphous SiO₂/largely crystalline HfO₂ with an oxide layer of 50% Sr and 50% Ti", "family": "dipole layers between amorphous silica and largely crystalline hafnia", "design": {"dopant": "Sr", "codopant": "Ti", "share": 50}, "added_cations_1e14_per_cm2": {"Sr": 3.63, "Ti": 3.63}, "method": "Learned potentials made this structure. NEP89 quenched the two films, and PET-MAD relaxed them, and then, with every mass set to 25 u, melted the middle of the stack at 5000 K, held it at 3200 K for 4.5 ps, cooled it to 1400 K in 9 ps and then to 100 K, and relaxed it. r²SCAN at 500 eV (PAW, Γ point, dipole correction) then relaxed it for up to 12 steps, towards 0.12 eV/Å. Atoms tagged 0 stayed where the potentials put them, and those tagged 2 moved as one body. The undoped stacks' and crystalline oxides' values were calculated beforehand in the DFT code, with the same PAW files. A threshold shift is the vacuum step of a blank, which is the same stack with a layer of HfO₂, less this stack's.", "check_against_measurements": "This method missed its check: for six elements, differences between mean shifts were 0.32 V off, where 0.25 was allowed and predicting no change gives 0.44. That supports a large change's direction, and not its size. The other quantities are unchecked. Measured with Sr alone, in other stacks: the most negative of five caps of unknown dose (Kirsch et al., Applied Physics Letters, 2008), whose shifts were 0.25 to 0.6 V in size (Sivasubramani et al., VLSI Symposium 2007). Measured with Ti alone, in other stacks: about +0.25 V for 1 nm of its oxide (Maeng et al., Applied Physics Letters 96, 082905, 2010).", "limits": "There is no silicon channel, gate metal or fixed charge, and the layer was put at the interface by hand. The potentials have no explicit long-range electrostatics. PET-MAD's energies favour large dipoles more than r²SCAN's do, so it probably exaggerates differences between layers. The slab's free faces can set its gap. The melt's height is fixed by an assumed volume for each oxide, which the added thickness mostly repeats.", "note": "This is one small glass. Its step scatters from glass to glass by 0.6 to 1.2 V, depending on the layer, so only the mean of many is a prediction. A state's shares are as the DFT code divides it among the atoms, and another division would give other shares.", "zero_of_the_shifts": "The blank only adds HfO₂ to HfO₂, which should shift nothing, yet its vacuum step lies 0.26 ± 0.05 V from that of the stack with no layer, for an unknown cause. So the zero of these shifts is unsure by about that much, and those from the blank were mostly more negative than the measured ones.", "threshold_shift_of_all_cells_V": {"mean": -0.597, "standard_error": 0.075, "cells": 128, "mean_from_the_stack_with_no_layer": -0.332}, "r2SCAN": {"vacuum_step_hafnia_less_silica_eV": -0.027, "slab_gap_eV": 2.36, "highest_filled_state_shares": {"O": 0.95, "Si": 0.0, "Hf": 0.05, "Ti": 0.0, "Sr": 0.0}, "lowest_empty_state_shares": {"O": 0.22, "Si": 0.02, "Hf": 0.0, "Ti": 0.75, "Sr": 0.01}, "threshold_shift_V": -1.118, "largest_force_left_eV_per_angstrom": 0.111, "dopants": {"Sr": {"effective_coordination_number": 5.49, "oxygen_bond_angstrom": 2.512, "share_of_its_oxygens_on_Si": 0.38, "share_of_its_oxygens_on_Hf": 0.71}, "Ti": {"effective_coordination_number": 3.97, "oxygen_bond_angstrom": 1.837, "share_of_its_oxygens_on_Si": 0.31, "share_of_its_oxygens_on_Hf": 0.62}}, "Si_O_Si_bridges": 42, "oxygens_on_one_Si": 12, "O_O_bonds": 0}, "structure_from_the_learned_potentials": {"cell_angstrom": [10.5, 10.5, 29.0], "elements": "O O O O O O O O O Si O O Si Si O Si Si Si O O O O O O O Si O O O O O Si O O O O O O O O O O Si Si Si O Si O O O Si O O O Si Si O O Si Si Si O Si O Si Si O O Si O Si Si O Hf O O Hf Hf Hf O O Hf Hf O O O O Hf O O O O Hf Hf Hf Hf Hf O O O O Hf Hf O O O Hf O Hf O O O Hf Hf O O Hf O O Hf O Hf O O O Hf Hf O O O O O O Hf O O O O O O O O O O O O Ti Sr Ti O O Sr O O O O O Sr O O Sr Ti O Ti", "tags": "01101110110101000101001000100111001000011100110111111101000100000100111121112212122111121122111111222112222212221121222222121221111122122212111111111111111111111111", "positions_angstrom": [[2.528, 2.356, 7.764], [2.751, 6.064, 12.786], [10.02, 0.232, 10.656], [9.384, 2.866, 5.491], [4.29, 1.152, 13.024], [3.086, 4.117, 14.615], [1.681, 8.42, 13.368], [5.701, 1.542, 8.149], [3.739, 3.683, 12.14], [2.496, 8.56, 9.49], [9.777, 0.232, 5.761], [9.889, 8.122, 10.128], [1.121, 2.605, 8.538], [0.839, 1.049, 11.226], [4.651, 5.591, 5.221], [5.046, 5.304, 8.375], [5.757, 1.38, 6.536], [10.291, 9.577, 9.564], [10.267, 6.33, 7.576], [7.378, 2.262, 10.045], [6.161, 8.542, 7.879], [0.676, 4.146, 8.381], [4.021, 9.06, 9.313], [8.3, 8.687, 6.209], [2.06, 7.514, 8.362], [2.782, 2.344, 6.145], [4.385, 9.022, 14.204], [6.246, 7.569, 5.436], [6.214, 5.723, 7.344], [6.298, 8.508, 10.601], [1.389, 9.725, 9.282], [9.55, 6.765, 10.895], [2.756, 3.814, 5.457], [6.211, 10.37, 6.062], [4.808, 1.899, 10.547], [10.495, 1.789, 7.696], [9.468, 9.701, 8.215], [2.093, 6.323, 6.052], [4.251, 1.66, 5.923], [2.368, 7.808, 10.9], [1.181, 2.176, 10.091], [5.784, 7.046, 12.847], [6.706, 8.83, 6.382], [8.045, 3.649, 6.077], [1.773, 7.247, 12.278], [6.236, 2.923, 12.447], [3.29, 5.213, 6.04], [0.288, 4.425, 17.62], [0.218, 6.647, 12.05], [4.931, 6.616, 9.334], [4.688, 2.366, 12.097], [5.561, 4.032, 9.229], [2.077, 0.172, 11.681], [8.132, 6.952, 11.716], [1.117, 7.121, 7.091], [10.45, 3.165, 13.171], [1.428, 1.684, 5.496], [7.371, 4.934, 5.249], [9.78, 4.975, 8.343], [2.701, 4.469, 13.118], [6.162, 5.963, 5.738], [6.855, 2.518, 6.101], [9.676, 9.382, 6.644], [8.59, 4.231, 7.517], [10.389, 1.69, 6.065], [5.395, 8.186, 9.263], [3.717, 4.89, 7.57], [0.492, 8.458, 6.399], [7.878, 10.316, 14.075], [9.382, 5.5, 9.868], [5.859, 2.45, 9.452], [6.834, 7.984, 12.049], [3.416, 9.087, 23.779], [9.433, 4.315, 16.237], [3.454, 10.443, 20.118], [6.971, 0.493, 15.215], [1.667, 2.686, 23.349], [1.667, 7.935, 23.346], [4.321, 4.464, 16.144], [6.918, 6.646, 23.715], [3.772, 5.034, 20.098], [3.416, 5.271, 22.248], [5.167, 7.934, 23.347], [8.532, 5.722, 15.063], [0.612, 6.989, 16.681], [4.024, 7.777, 18.759], [6.314, 2.36, 18.874], [10.42, 0.022, 22.248], [1.623, 6.492, 19.008], [5.893, 5.351, 15.088], [10.414, 3.837, 23.772], [5.165, 9.402, 21.959], [1.786, 4.382, 19.216], [5.085, 9.513, 19.295], [5.395, 6.387, 19.471], [1.7, 1.122, 19.651], [5.028, 3.16, 20.062], [5.65, 5.554, 17.604], [10.418, 6.647, 23.715], [3.418, 1.397, 23.721], [1.667, 4.151, 21.957], [6.635, 1.503, 16.99], [2.96, 10.195, 13.432], [8.669, 9.406, 21.955], [1.669, 1.424, 21.767], [8.67, 6.676, 21.761], [8.667, 2.684, 23.342], [10.418, 9.089, 23.773], [8.616, 9.808, 19.472], [6.914, 3.835, 23.768], [5.163, 1.422, 21.761], [6.918, 1.396, 23.712], [10.153, 6.454, 18.502], [2.557, 7.048, 17.331], [5.167, 6.674, 21.763], [6.774, 10.415, 20.158], [5.165, 2.685, 23.342], [8.666, 4.154, 21.954], [8.672, 1.426, 21.759], [10.416, 5.27, 22.247], [1.669, 6.673, 21.763], [6.917, 0.019, 22.246], [2.922, 4.892, 17.5], [3.417, 3.838, 23.774], [4.992, 0.05, 17.544], [6.916, 5.271, 22.246], [3.417, 0.02, 22.252], [10.352, 5.16, 20.1], [8.035, 0.87, 12.808], [0.259, 1.7, 12.591], [6.502, 8.006, 19.397], [2.666, 9.002, 16.778], [1.67, 9.399, 21.955], [8.668, 7.937, 23.343], [8.34, 0.428, 17.9], [3.416, 6.646, 23.718], [10.417, 1.396, 23.718], [5.164, 4.152, 21.952], [3.764, 6.661, 15.659], [6.917, 9.087, 23.772], [6.573, 4.81, 20.137], [3.187, 2.664, 19.501], [9.336, 8.189, 18.744], [10.427, 0.056, 20.082], [9.031, 3.592, 12.412], [8.424, 5.625, 17.612], [7.833, 2.268, 11.81], [8.684, 3.289, 19.528], [3.181, 0.132, 16.67], [9.314, 9.926, 14.673], [6.49, 7.768, 15.856], [10.1, 7.714, 14.652], [10.271, 3.142, 14.764], [2.347, 0.567, 15.054], [1.163, 4.11, 12.733], [7.348, 9.031, 13.155], [0.61, 2.713, 19.476], [10.255, 0.967, 16.258], [8.25, 2.848, 16.732], [1.861, 0.864, 17.658], [7.144, 5.068, 13.154], [5.073, 7.457, 14.674], [5.129, 2.681, 16.355], [7.002, 6.131, 16.41]]}, "structure_after_r2SCAN": {"cell_angstrom": [10.5, 10.5, 29.0], "elements": "O O O O O O O O O Si O O Si Si O Si Si Si O O O O O O O Si O O O O O Si O O O O O O O O O O Si Si Si O Si O O O Si O O O Si Si O O Si Si Si O Si O Si Si O O Si O Si Si O Hf O O Hf Hf Hf O O Hf Hf O O O O Hf O O O O Hf Hf Hf Hf Hf O O O O Hf Hf O O O Hf O Hf O O O Hf Hf O O Hf O O Hf O Hf O O O Hf Hf O O O O O O Hf O O O O O O O O O O O O Ti Sr Ti O O Sr O O O O O Sr O O Sr Ti O Ti", "tags": "01101110110101000101001000100111001000011100110111111101000100000100111121112212122111121122111111222112222212221121222222121221111122122212111111111111111111111111", "positions_angstrom": [[2.528, 2.356, 7.764], [2.64, 6.033, 12.779], [9.977, 0.24, 10.645], [9.384, 2.866, 5.491], [4.176, 1.116, 12.987], [2.927, 4.069, 14.594], [1.536, 8.413, 13.348], [5.701, 1.542, 8.149], [3.524, 3.623, 12.106], [2.47, 8.558, 9.504], [9.777, 0.232, 5.761], [9.814, 8.125, 10.13], [1.121, 2.605, 8.538], [0.801, 1.045, 11.22], [4.651, 5.591, 5.221], [5.046, 5.304, 8.375], [5.757, 1.38, 6.536], [10.259, 9.568, 9.579], [10.267, 6.33, 7.576], [7.288, 2.194, 10.083], [6.161, 8.542, 7.879], [0.676, 4.146, 8.381], [3.993, 9.06, 9.304], [8.3, 8.687, 6.209], [2.06, 7.514, 8.362], [2.782, 2.344, 6.145], [4.245, 8.92, 14.035], [6.246, 7.569, 5.436], [6.214, 5.723, 7.344], [6.256, 8.51, 10.593], [1.354, 9.707, 9.28], [9.473, 6.76, 10.885], [2.756, 3.814, 5.457], [6.211, 10.37, 6.062], [4.682, 1.917, 10.506], [10.495, 1.789, 7.696], [9.468, 9.701, 8.215], [2.093, 6.323, 6.052], [4.251, 1.66, 5.923], [2.332, 7.791, 10.906], [1.161, 2.172, 10.088], [5.674, 6.96, 12.779], [6.706, 8.83, 6.382], [8.045, 3.649, 6.077], [1.685, 7.239, 12.269], [6.081, 2.892, 12.441], [3.29, 5.213, 6.04], [0.063, 4.441, 17.525], [0.147, 6.625, 12.014], [4.918, 6.618, 9.321], [4.533, 2.347, 12.07], [5.558, 4.029, 9.223], [2.016, 0.128, 11.653], [8.056, 6.929, 11.71], [1.117, 7.121, 7.091], [10.3, 3.095, 13.213], [1.428, 1.684, 5.496], [7.371, 4.934, 5.249], [9.78, 4.975, 8.343], [2.53, 4.437, 13.11], [6.162, 5.963, 5.738], [6.855, 2.518, 6.101], [9.676, 9.382, 6.644], [8.59, 4.231, 7.517], [10.389, 1.69, 6.065], [5.369, 8.191, 9.255], [3.717, 4.89, 7.57], [0.492, 8.458, 6.399], [7.679, 10.245, 14.125], [9.337, 5.498, 9.848], [5.797, 2.437, 9.466], [6.727, 7.933, 12.043], [3.029, 9.053, 23.764], [9.156, 4.212, 16.233], [3.08, 10.4, 20.105], [6.737, 0.431, 15.226], [1.28, 2.652, 23.334], [1.28, 7.901, 23.331], [4.108, 4.433, 16.145], [6.531, 6.612, 23.7], [3.427, 4.973, 20.074], [3.029, 5.237, 22.233], [4.78, 7.9, 23.332], [8.354, 5.658, 15.042], [0.378, 7.03, 16.684], [3.715, 7.742, 18.754], [5.951, 2.339, 18.879], [10.033, -0.013, 22.233], [1.342, 6.43, 18.98], [5.705, 5.281, 15.059], [10.027, 3.802, 23.757], [4.778, 9.367, 21.944], [1.465, 4.323, 19.166], [4.728, 9.48, 19.347], [5.076, 6.35, 19.476], [1.306, 1.053, 19.641], [4.643, 3.095, 20.07], [5.398, 5.576, 17.57], [10.03, 6.613, 23.7], [3.031, 1.362, 23.706], [1.28, 4.116, 21.942], [6.321, 1.422, 17.028], [2.845, 10.181, 13.441], [8.282, 9.371, 21.94], [1.282, 1.39, 21.752], [8.283, 6.642, 21.746], [8.28, 2.65, 23.327], [10.031, 9.054, 23.758], [8.219, 9.67, 19.512], [6.527, 3.801, 23.753], [4.776, 1.388, 21.746], [6.531, 1.361, 23.697], [9.88, 6.418, 18.461], [2.313, 6.992, 17.319], [4.78, 6.639, 21.748], [6.389, 10.394, 20.159], [4.778, 2.651, 23.327], [8.279, 4.119, 21.939], [8.285, 1.391, 21.744], [10.029, 5.236, 22.232], [1.282, 6.638, 21.748], [6.53, -0.015, 22.231], [2.688, 4.85, 17.48], [3.03, 3.804, 23.759], [4.684, 0.012, 17.586], [6.529, 5.236, 22.232], [3.03, -0.014, 22.237], [10.02, 5.102, 20.05], [7.937, 0.82, 12.886], [0.24, 1.68, 12.597], [6.192, 7.97, 19.456], [2.495, 8.908, 16.624], [1.283, 9.365, 21.94], [8.281, 7.903, 23.328], [7.934, 0.307, 17.945], [3.03, 6.611, 23.704], [10.03, 1.362, 23.703], [4.777, 4.118, 21.937], [3.553, 6.611, 15.618], [6.53, 9.052, 23.757], [6.213, 4.772, 20.133], [2.815, 2.592, 19.48], [9.004, 8.122, 18.697], [10.025, -0.003, 20.066], [8.896, 3.499, 12.414], [8.16, 5.547, 17.578], [7.685, 2.196, 11.859], [8.318, 3.233, 19.559], [2.894, 0.071, 16.704], [9.087, 9.823, 14.764], [6.256, 7.723, 15.788], [9.947, 7.651, 14.617], [10.012, 3.007, 14.786], [2.268, 0.589, 15.052], [0.958, 4.134, 12.824], [7.185, 8.986, 13.16], [0.244, 2.642, 19.334], [9.85, 0.863, 16.425], [7.99, 2.743, 16.794], [1.48, 0.65, 17.674], [7.022, 5.025, 13.146], [4.862, 7.36, 14.609], [4.894, 2.655, 16.357], [6.764, 6.095, 16.392]]}, "run_times": ["melt and quench of 2 cells with the learned potential PET-MAD, 64 runs (164 atoms): 2,207 to 5,026 s each on 4 vCPUs (AMD EPYC, Intel Xeon).", "r²SCAN relaxation, 128 runs (164 atoms): 118 to 1,129 s each on 16 vCPUs (AMD EPYC, Intel Xeon).", "HSE06 single point, 4 runs (164 atoms): 443 to 894 s each on 16 vCPUs (AMD EPYC, Intel Xeon)."]}